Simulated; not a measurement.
{"formula": "BaCeAgSeS2", "space_group": "Cmcm", "property": "magnetic ground state among collinear orders", "method": {"name": "r²SCAN+rVV10", "program": "dft", "known_error": "On compounds of Ce, Yb and the actinides in our tests, it told rightly whether a magnet has a net moment or is an antiferromagnet in 29 of 41, and gave moments to 30 of 43 that have no magnetic order. Its competing phases and elements may have used any of our builds. Put on one zero, their energies agreed within 0.13 meV per atom in nine of ten, but about one magnetic run in fifty ended in another state."}, "notes": ["The moments are spins alone, and a site's is that within a sphere whose radius is about 0.4 of its atom's shortest bond.", "r²SCAN leaves the 4f electron of trivalent Ce at the Fermi level, which can make an insulator a metal. A partly filled 4f shell has several states in r²SCAN, and a calculation can end in one that is up to 0.1 eV per atom above the lowest.", "Beside the open 4f shell of trivalent Ce, Eu or Yb, the gap in r²SCAN+rVV10 usually opens at the 4f levels, and was 4 to 8 times too narrow in our tests on five oxides.", "The moment on Ce is the spin alone, without the orbital moment, which opposes the spin and is usually larger."], "caution": "Some of these results are doubtful; see the notes after them.", "structure": {"cell": {"a": 4.243, "b": 13.901, "c": 10.892}, "sites": [["Ag", "4c", 0, 0.4722, 0.25], ["Ba", "4c", 0, 0.7587, 0.25], ["Ce", "4a", 0, 0, 0], ["Se", "4c", 0, 0.0864, 0.25], ["S", "8f", 0, 0.3666, 0.0623]], "relaxed_in": "r²SCAN+rVV10", "starting_structure": "a calculated one from the Open Quantum Materials Database"}, "values": {"magnetic_order": "antiferromagnetic", "kind_of_order_is_decided_in_this_method": false, "net_moment_μB_per_formula_unit": 0.0, "site_moments_μB": {"Ce": [1.01, -1.01]}, "list_of_orders": [{"order": "the ground state's order (spins opposed in none of the Ce–Ce pairs at 4.22 Å, all at 5.43 Å and none at 7.31 Å)", "energy_meV_per_magnetic_atom": -0.2}, {"order": "spins opposed in none of the Ce–Ce pairs at 4.22 Å, all at 5.43 Å and all at 7.31 Å", "energy_meV_per_magnetic_atom": -0.2}, {"order": "spins opposed in all of the Ce–Ce pairs at 4.22 Å, all at 5.43 Å and half at 7.31 Å", "energy_meV_per_magnetic_atom": -0.1}, {"order": "spins opposed in none of the Ce–Ce pairs at 4.22 Å, half at 5.43 Å and all at 7.31 Å", "energy_meV_per_magnetic_atom": -0.1}, {"order": "parallel spins", "energy_meV_per_magnetic_atom": 0}]}, "ground_state": {"method": "r²SCAN+rVV10", "program": "dft", "energy_above_hull_meV_per_atom": 12}, "notes_on_the_results": {"notes": ["By their coarse meshes of k-points, the list's energies can be several meV off.", "The lowest orders that were compared lie within 1 meV per magnetic atom of each other, so in this method the crystal would order only below about 10 K, if at all, unless other pairs of spins couple more strongly.", "The magnetic order is undecided, since the states that were compared may fill their orbitals differently. The values are for the one that ends lowest. Spins are parallel out to 4.24 Å, and opposed in all of the Ce–Ce pairs at 5.45 Å and in all at 6.90 Å. The spins form alternating (001) layers, 5.4 Å apart.", "This is the lowest state found from ten collinear starts. The list's distances and energies, per Ce, are from rougher runs with fewer k-points, on the structure relaxed from parallel spins. With the two compared states relaxed and with the full k-points, this state lies 195 meV per Ce below parallel spins. The list leaves out further states, from 0.0 up.", "In our runs on such 4f spins, the parallel order and the best opposed one mostly lie within a few meV, so a difference this large probably comes from another filling of the 4f orbitals. So the order is in doubt."]}}